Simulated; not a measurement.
{"formula": "Li3Fe2Cl8", "space_group": "C2/m", "property": "orbital make-up of the electronic states", "method": {"name": "r²SCAN+U (U = 2.5 eV on Fe), with Löwdin's projections of the states", "program": "our DFT code", "known_error": "In our tests on eleven compounds of Cr to Ni, VASP's U, which acts on other orbitals than our DFT code's, gave the d states 1 to 9 points more of the valence edge, in one made the lowest empty state another band's, and moved the d states' centre up by up to 0.4 eV and the anion's p down by up to 0.6 in the five where those were compared, while another choice of orbitals often changes a share by 10 to 60% of itself."}, "notes": ["Our DFT code projects the states on free atoms' orbitals, made orthogonal by Löwdin's method, and our own script averages over energy, so counts and shares are approximate.", "A shell's centre is the mean energy of the middle 80% of its filled states, over all its element's atoms, and its marks are the means around their 10% and 90% points. Its count includes its share of the bonds, so a formally empty shell has one too.", "Energies are from the Fermi level, and states are counted down to −12 eV, or −17 for Cl 3p. A shell may have gaps between its marks, so its centre is a mean and needn't be a level. Weight in a distant band can pull a mark far out, and the centre too.", "The U lowers the filled states of the shell that it acts on and raises the empty ones, so these figures depend on its size.", "Densities of states are of both spins, and are converged to about 5%, except beside narrow peaks and in dips. Those at the Fermi level are averaged over about 0.1 eV, so beside a steep edge they take in its tail.", "The rest of the states lies in shells that aren't named, such as most elements' outer s, or in no orbital, as between the atoms. Most metals' empty p shells aren't projected on, so their neighbours' counts and shares take in part of that weight.", "The remaining notes are on the crystal's structure and ground state.", "r²SCAN+U can choose the wrong magnetic order, or give one to a crystal that really has none."], "caution": "The crystal's structure or ground state is in some doubt; see the notes after the results.", "values": {"filled_shells": {"Fe 3d": {"electrons_per_atom": 6.0, "centre_eV": -5.52, "lower_mark_eV": -6.7, "upper_mark_eV": -1.5}, "Cl 3p": {"electrons_per_atom": 5.6, "centre_eV": -2.95, "lower_mark_eV": -4.6, "upper_mark_eV": -1.8}}, "states_at_the_fermi_level_per_eV_per_atom": 0.51, "mean_states_per_eV_per_atom_in_ranges_from_the_fermi_level": {"−1.5 to 0 eV": 0.087, "−0.3 to 0 eV": 0.26, "0 to 0.3 eV": 0.25, "0 to 1.5 eV": 0.05}, "shares_at_the_fermi_level_percent": {"Fe 3d": 77, "Cl 3p": 21, "the rest": 1}, "states_at_the_fermi_level_per_eV_per_atom_of_its_element": {"Fe 3d": 2.57, "Cl 3p": 0.18}}, "structure": {"cell": {"a": 12.599, "b": 7.419, "c": 6.398, "beta": 110.66}, "sites": [["Li", "2a", 0, 0, 0], ["Li", "4h", 0, 0.264, 0.5], ["Fe", "4i", 0.3168, 0, 0.8697], ["Cl", "4i", 0.1208, 0, 0.7447], ["Cl", "4i", 0.3735, 0, 0.2478], ["Cl", "8j", 0.1213, 0.2496, 0.253]], "relaxed_in": "r²SCAN+U (U = 2.5 eV on Fe)", "starting_structure": "a calculated one from the Alexandria database"}, "ground_state": {"method": "r²SCAN+U", "program": "our DFT code", "energy_above_hull_meV_per_atom": 58, "magnetic_order": "ferromagnetic", "kind_of_order_is_decided_in_this_method": false}, "notes_on_the_results": {"notes": ["Within 1.5 eV of the Fermi level the density of states, per eV and atom and averaged over about 0.1 eV, is highest (0.53) at the lower end of that range. Unaveraged, it is under 0.002, as in a gap or a very light band, from about +0.17 to +1.67 eV.", "The remaining notes are on the crystal's structure and ground state.", "The magnetic order is undecided, since the lowest states are too close to rank with confidence.", "The electrons with a U may settle in several states, and this is the lowest that a search found in this cell.", "The crystal comes out as a metal with its U, which suits insulators: a U favours moments, and an order of charges or orbitals that would open a gap can be missed."]}, "run_times": {"this_property": ["Our DFT code, r²SCAN+U single point with density of states (13 atoms, 6×6×6 k-mesh, 11×11×11 k-mesh for the density of states, spin-polarised): 77 s on 16 vCPUs (AMD EPYC)."]}}